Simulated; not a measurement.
{"formula": "BaCd2SbP", "space_group": "P3m1", "property": "band gap", "method": {"name": "HSE06, without phonons or spin–orbit coupling, but for the values that name the coupling", "program": "dft", "known_error": "In our tests on 27 semiconductors to which it gave under 1 eV, HSE06 missed the measured gap by 0.2 eV on average."}, "notes": ["The change that spin–orbit coupling makes to the gap is from HSE06 made self-consistent with it.", "The gap with the coupling is the one to compare with measurement.", "In our tests on 16 gaps under 4 eV, HSE06 with the coupling was 0.2 eV narrower than measured on average, and it can be 1 eV narrower in an ionic crystal."], "caution": "Some of these results are doubtful; see the notes after them.", "structure": {"cell": {"a": 4.601, "c": 7.83}, "sites": [["Ba", "1a", 0, 0, 0], ["Cd", "1b", "1/3", "2/3", 0.3403], ["Cd", "1c", "2/3", "1/3", 0.5935], ["Sb", "1b", "1/3", "2/3", 0.7167], ["P", "1c", "2/3", "1/3", 0.2437]], "relaxed_in": "r²SCAN+rVV10", "starting_structure": "a calculated one from the Open Quantum Materials Database"}, "values": {"band_gap_eV": 0.3, "gap_type": "direct", "valence_top_at": "Γ", "conduction_bottom_at": "Γ", "least_direct_gap_eV": 0.3, "band_gap_with_spin_orbit_eV": 0.09, "least_direct_gap_with_spin_orbit_eV": 0.09}, "ground_state": {"method": "r²SCAN+rVV10", "program": "dft", "energy_above_hull_meV_per_atom": 35, "band_gap_eV": 0.0, "band_gap_with_spin_orbit_eV": 0.0, "magnetic_order": "none"}, "notes_on_the_results": {"notes": ["In so narrow a gap the coupling may have inverted the bands, which this calculation doesn't check.", "The remaining notes are on the crystal's structure and ground state.", "The ground state's bands, in r²SCAN+rVV10, touch or overlap only slightly, and that functional can close a real gap."]}, "run_times": {"this_property": ["HSE06 single point (5 atoms, 144 k-points): 15 s on 16 vCPUs (Intel Xeon).", "HSE06 single point with band energies, 2 runs (5 atoms, 144 k-points, bands at 4 k-points): 17 to 34 s each on 16 vCPUs.", "HSE06+SOC single point with band energies, 3 runs (5 atoms, 144 k-points): from 4.7 min to 5.3 min (both of those: bands at 4 k-points) on 16 vCPUs (Intel Xeon), summing to 15 min.", "Together these used 4.3 vCPU-hours."]}}